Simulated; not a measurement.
{"formula": "Ti2MnGa2", "space_group": "P4/mbm", "property": "plasma frequency and Fermi velocity", "method": {"name": "r²SCAN", "program": "The DFT code and BoltzTraP2 26.3.1", "known_error": "In our tests on 28 metals, its plasma frequencies missed the measured ones by 13% in the median and were mostly too high, most of all in the magnets Fe and FeSn, at 1.7 and 2.6 times the measured."}, "notes": ["BoltzTraP2 interpolated the bands from 324 irreducible k-points. The sums over the Fermi surface are at 300 K, without spin–orbit coupling. The plasma frequency is Drude's, unscreened. All electrons are taken to have one mean free path λ, which isn't calculated. Correlations that make electrons heavier are left out.", "These are the figures of the magnetic order that is given, and can change much with that order.", "The remaining notes are on the crystal's structure and ground state.", "r²SCAN can give a metal moments that are too large, or that the real one lacks, and can choose the wrong order."], "structure": {"cell": {"a": 6.638, "c": 3.59}, "sites": [["Ti", "4g", 0.1675, 0.6675, 0], ["Mn", "2b", 0, 0, 0.5], ["Ga", "4h", 0.366, 0.866, 0.5]], "relaxed_in": "r²SCAN", "starting_structure": "a calculated one from the Alexandria database"}, "values": {"plasma_frequency_eV": 3.03, "rms_fermi_velocity_1e5_m_per_s": 2.65, "resistivity_times_mean_free_path_1e-16_ohm_m2": 15.5, "lowest_plasma_frequency_eV": 2.6, "highest_plasma_frequency_eV": 3.73, "resistivity_times_mean_free_path_along_best_axis_1e-16_ohm_m2": 9.9, "resistivity_times_mean_free_path_along_worst_axis_1e-16_ohm_m2": 21.5, "spin_polarisation_of_current_percent": 5}, "ground_state": {"method": "r²SCAN", "program": "dft", "energy_above_hull_meV_per_atom": 39, "magnetic_order": "ferrimagnetic"}, "notes_on_the_results": {"notes": ["The plasma frequency is 2.60 eV in the ab plane and 3.73 along c, with a root mean square of 3.03.", "The resistivity times λ is 21.5 × 10⁻¹⁶ Ω m² in the ab plane and 9.90 along c, with a harmonic mean of 15.5.", "The mean plasma frequency is 2.20 eV for the majority spin and 2.08 eV for the minority spin, which add in squares. In these sums the two spins have 0.23 and 0.56 states per eV and atom, with root-mean-square velocities of 3.53 and 2.17 × 10⁵ m/s. With one relaxation time, the current's spin polarisation is 5%, in favour of the majority spin."]}, "run_times": {"this_property": ["r²SCAN single point with band energies, 5 runs (10 atoms, 576 k-points, spin-polarised): from 16 s (bands at 60 k-points) to 24 s (bands at 320 k-points) on 16 vCPUs (AMD EPYC), summing to 1.7 min.", "BoltzTraP2, band interpolation and Boltzmann transport, 3 runs (10 atoms, 18 bands): from 5 s (60 irreducible k-points) to 6 s (324 irreducible k-points) on 4 vCPUs (AMD EPYC), summing to 16 s.", "Together these used 28 vCPU-minutes."]}}